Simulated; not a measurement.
{"title": "First ligand exchange, on hydroxylated anatase TiO₂(001), with 4.7 terminal OH per nm²: SiMe₃(NMe₂) binds at O–H and loses NMe₂ as HNMe₂", "sort": "first ligand exchange", "process": "Steps of this sort occur in an inhibitor's adsorption for area-selective deposition. These molecules and this surface are one of many combinations that were calculated for comparison, and need not be a working process.", "equation": "O–H* + SiMe₃(NMe₂) → O–SiMe₃* + HNMe₂", "notation": "A star marks what is bound to the surface. Me is methyl and NMe₂ is dimethylamido.", "surface": "hydroxylated anatase TiO₂(001), with 4.7 terminal OH per nm²", "molecules": ["SiMe₃(NMe₂), (dimethylamino)trimethylsilane (DMATMS)", "HNMe₂, dimethylamine"], "series": [{"series": "on several surfaces: SiMe₃(NMe₂) binds at X–H and loses NMe₂ as HNMe₂", "what_changes": "the surface", "here": "hydroxylated anatase TiO₂(001), with 4.7 terminal OH per nm²"}, {"series": "on hydroxylated anatase TiO₂(001), with 4.7 terminal OH per nm²: a precursor of Si binds at O–H and loses NMe₂ as HNMe₂", "what_changes": "the rest of the precursor", "here": "SiMe₃(NMe₂)"}], "method": {"slab": "The slab was cut from the bulk crystal, with 4 trilayers, of which the lowest 2 are held. Split water has opened every third row of its Ti–O–Ti bridges, at places that were sought with the learned potential PET-MAD and ranked in r²SCAN+rVV10. Its back has the same ending, which is held too. The cell has r²SCAN+rVV10's own lattice constants. The spacing of the opened rows is this cell's, and the slab leaves out the real clean face's reconstruction. One OH in six gives no hydrogen bond. For this record DFT relaxed all but the 63 held atoms of the slab's 126 (Ti₃₆H₁₂O₇₈), in a periodic cell of 11.33 by 11.33 Å at 90° (1.28 nm²) that is 30 Å high.", "dft": "Plane-wave PAW DFT in our DFT code, with a cutoff of 540 eV (around which the plane waves fade out), a 2×2 mesh of k-points shifted from Γ by 0.5 and 0.5 of a step, Gaussian smearing of 0.01 eV and a dipole correction. Each gas is one molecule in a box, at the same cutoff. Structures were converged on r²SCAN+rVV10's own forces, to 0.03 eV/Å unless a doubt says otherwise, by our optimiser, in which a learned potential only chooses the next point. Each energy is then a single point with a search for lower electronic states, magnetic ones included. The values in HSE06-D3(BJ), rev-vdW-DF2 and RPBE are such single points on r²SCAN+rVV10's structures, and not those methods' own minima or saddles. RPBE has no dispersion term, so can put a state that dispersion binds, as it does a large adsorbed molecule, far too high.", "search": "Paths were searched with the potential PET-MAD (PET-MAD-S 1.6, learned from r²SCAN without spin), with D3(BJ) added. From 8 choices of reacting atoms it relaxed 160 poses with the bonds half made, tried to climb from 32 of them to saddles, and drove the bonds from 20 other starts, and found 8 paths, repeats included. The choices were of these sorts: at an OH bonded to one Ti, with that group's own hydrogen; at an OH bonded to one Ti, with the proton of a neighbour, an OH bonded to one Ti. A second learned potential made 111 further searches for saddles and relaxed 200 poses of the adsorbed gas. 2 of the lowest paths were then tried in DFT. The record gives one that runs downhill from the gas if there is one, and otherwise the lowest, preferring those without side reactions. Each saddle has a negative curvature in DFT, and was followed down on both sides. A lower path, or another reaction altogether, may exist. Any barrier between the gas and the path's start wasn't searched for in DFT.", "zero_point_terms": "They are harmonic, from the vibrations of 13 atoms at and around the reacting bonds, with all the others held. Each is for r²SCAN+rVV10's own states, and needn't suit a method whose value is between others. None is given for a value whose free molecule isn't wholly among those atoms. ", "warnings": "The optimiser's points go through the program's interface for dynamics, which can warn of a trajectory's energy whenever the search jumps to an unrelated structure. A real change of electronic state at a given structure shows against its single point, and is then listed as a doubt."}, "known_errors": ["This sort of step missed our check against measurements. Against 4 measured apparent activation energies, of silanes with silica's OH and of water with Al–CH₃, with zero-point terms added, r²SCAN+rVV10 was off by 0.27 eV on average (31% of their mean size), and too low in 2. On the same structures the error was 0.26 eV (30%) in HSE06-D3(BJ), 0.28 eV (33%) in rev-vdW-DF2, 0.48 eV (56%) in RPBE. Of 5 differences over 0.3 eV between those cases, r²SCAN+rVV10 had the right sign in 3, and was off by 0.45 eV (55%) on average. One reference was measured in supercritical CO₂, and one is our slope through two measured rates. No barrier of a metal precursor, or on a nitride, was checked. As a rough test of energies, one molecule's ligand exchanges in r²SCAN+rVV10 released this share of a whole cycle's measured heat, which includes the film's condensation: 72% for Al₂O₃.", "In 97 random steps of this kind, searched with one potential, a second search with twice the tries found a path more than 0.1 eV lower, or one with no barrier, in 16, where barriers averaged 0.9 eV. Three slower ones hadn't ended, and neither search can find a mechanism that wasn't among its routes.", "On our structures, mostly of non-metals, VASP's single points repeated 133 of r²SCAN+rVV10's barriers to 0.008 eV on average (1% of their mean size), and 159 reaction energies to 0.012 eV (1%). A finer k-mesh moved such values by under 0.01 eV on average (under 1%), and by 0.17 eV at most.", "Energies are electronic ones, extrapolated to no smearing, with no zero-point, thermal or entropy terms and no spin–orbit coupling. They hold for this slab and coverage, and the slab's size wasn't varied for this case."], "doubts": ["Some of these results are doubtful; see the notes after them."], "reacting_bonds": {"site_and_mechanism": "at an OH bonded to one Ti, with the proton of a neighbour, an OH bonded to one Ti", "bonds_to_form": ["H125–N141", "Si127–O119"], "bonds_to_break": ["O118–H125"], "pairs_that_the_search_drew_together": ["H122–O118"], "bonds_free_to_break_or_stay": ["Si127–N141", "O119–H122"]}, "outcome": "One saddle was found on the path.", "values": [{"quantity": "barrier, for a later part of the step", "definition": "The energy of the saddle less that of intermediate 1.", "eV": {"r²SCAN+rVV10": 0.79, "HSE06-D3(BJ)": 0.86, "rev-vdW-DF2": 0.85, "RPBE": 1.24}, "agreement": "The slab's 3 methods with dispersion span 0.07 eV, or 9% of r²SCAN+rVV10's value.", "zero_point_term_to_add_eV": {"r²SCAN+rVV10": -0.04}}, {"quantity": "saddle's energy from the gas, for a later part of the step", "definition": "The energy of the saddle less that of the reactants apart. It's negative where the saddle lies below the gas's level.", "eV": {"r²SCAN+rVV10": -0.53, "HSE06-D3(BJ)": -0.48, "rev-vdW-DF2": -0.41, "RPBE": 0.93}, "agreement": "The slab's 3 methods with dispersion agree on the sign, and span 0.12 eV, or 23% of r²SCAN+rVV10's value. RPBE, without dispersion, has the opposite sign to r²SCAN+rVV10."}, {"quantity": "reverse barrier, for a part of the step", "definition": "The energy of the saddle less that of the path's end.", "eV": {"r²SCAN+rVV10": 0.93, "HSE06-D3(BJ)": 1.12, "rev-vdW-DF2": 0.93, "RPBE": 1.5}, "agreement": "The slab's 3 methods with dispersion span 0.19 eV, or 20% of r²SCAN+rVV10's value.", "zero_point_term_to_add_eV": {"r²SCAN+rVV10": -0.06}}, {"quantity": "reaction energy", "definition": "The energy of the products apart less that of the reactants apart. It's negative where the step releases energy. The surface after was relaxed from this path's end, and may not be in its lowest form.", "eV": {"r²SCAN+rVV10": -1.07, "HSE06-D3(BJ)": -1.17, "rev-vdW-DF2": -0.97, "RPBE": -0.67}, "agreement": "The slab's 3 methods with dispersion agree on the sign, and span 0.20 eV, or 19% of r²SCAN+rVV10's value. RPBE, without dispersion, has the same sign as r²SCAN+rVV10."}, {"quantity": "reaction energy before anything leaves", "definition": "The energy of the path's end less that of the reactants apart.", "eV": {"r²SCAN+rVV10": -1.47, "HSE06-D3(BJ)": -1.61, "rev-vdW-DF2": -1.33, "RPBE": -0.57}, "agreement": "The slab's 3 methods with dispersion agree on the sign, and span 0.28 eV, or 19% of r²SCAN+rVV10's value. RPBE, without dispersion, has the same sign as r²SCAN+rVV10."}, {"quantity": "desorption energy of what leaves", "definition": "The energy of the products apart less that of the path's end. It includes the surface's relaxation afterwards, and no barrier to it was searched for.", "eV": {"r²SCAN+rVV10": 0.4, "HSE06-D3(BJ)": 0.44, "rev-vdW-DF2": 0.36, "RPBE": -0.1}, "agreement": "The slab's 3 methods with dispersion agree on the sign, and span 0.08 eV, or 20% of r²SCAN+rVV10's value. RPBE, without dispersion, has the opposite sign to r²SCAN+rVV10."}], "notes": ["Where two minima follow each other on the path, the saddle between them wasn't located. They can differ in conformation or in bonding.", "A separate search over sites and conformers found no product of this equation alone that lies more than 0.05 eV below this path's.", "No rate is given, since the barrier or the vibrations that were calculated don't support one."], "states": {"about": "All of these are r²SCAN+rVV10's, unless a key names another method. An atom's number is its place in the cell, and a bonded neighbour is any atom within about 1.3 times the sum of the covalent radii, which at a saddle can be a mere contact. Energies count from the surface before the step, with any arriving gas far away. An imaginary wavenumber is from DFT's curvature along a direction that the optimiser's model gave, so its size is a lower limit. Stiff vibrations are the harmonic ones above 1300 cm⁻¹, of the atoms around the reacting bonds alone. A slab's gap and edges are those of the whole thin slab at its k-points, surface states and underside included, so they aren't the material's own. Those points omit Γ, so they can overstate even the slab's gap, and serve only to compare states. Where a molecule has no bound empty level, its LUMO is a state of its box. The dipole is the whole cell's, and is positive where its positive end is on top.", "in_order": [{"state": "the surface before the step", "is": "a minimum", "lengths_Å": {"O118–H125": 0.97, "H122–O118": 1.6, "O119–H122": 0.99}, "stiff_vibrations_per_cm": [3107, 3618], "bonded_neighbours_Å": {"O118": "H125 0.97, Ti104 1.84", "O119": "H122 0.99, Ti108 1.75", "H122": "O119 0.99", "H125": "O118 0.97"}, "bader_charges_e": {"O118": -1.18, "O119": -1.13, "H122": 0.65, "H125": 0.62}, "gap_eV": {"r²SCAN+rVV10": 3.1, "HSE06-D3(BJ)": 4.25}, "band_edges_from_the_vacuum_eV": {"r²SCAN+rVV10": {"highest_filled": -8.0, "lowest_empty": -4.9}, "HSE06-D3(BJ)": {"highest_filled": -8.79, "lowest_empty": -4.54}}, "dipole_e_Å": 0.01}, {"state": "the arriving gas", "is": "a molecule of SiC₅H₁₅N", "lengths_Å": {"Si127–N141": 1.73}, "bonded_neighbours_Å": {"Si127": "N141 1.73, C132 1.87, C128 1.87, C136 1.88", "N141": "C142 1.45, C140 1.45, Si127 1.73"}, "bader_charges_e": {"Si127": 3.02, "N141": -1.51}, "homo_lumo_gap_eV": {"r²SCAN+rVV10": 4.76, "HSE06-D3(BJ)": 5.13}}, {"state": "the path's start", "is": "a minimum", "energy_eV": -1.32, "lengths_Å": {"H125–N141": 1.08, "Si127–O119": 3.85, "O118–H125": 1.54, "H122–O118": 1.54, "Si127–N141": 1.85, "O119–H122": 1.01}}, {"state": "intermediate 1", "is": "a minimum", "energy_eV": -1.32, "lengths_Å": {"H125–N141": 1.08, "Si127–O119": 3.88, "O118–H125": 1.55, "H122–O118": 1.53, "Si127–N141": 1.85, "O119–H122": 1.01}, "stiff_vibrations_per_cm": [1447, 1515, 2474, 2828], "bonded_neighbours_Å": {"O118": "Ti104 1.73", "O119": "H122 1.01, Ti108 1.77", "H122": "O119 1.01", "H125": "N141 1.08", "Si127": "C136 1.85, C132 1.85, C128 1.86, N141 1.85", "N141": "H125 1.08, C140 1.49, C142 1.49, Si127 1.85"}, "bader_charges_e": {"O118": -1.12, "O119": -1.16, "H122": 0.65, "H125": 0.52, "Si127": 2.98, "N141": -1.4}, "gap_eV": {"r²SCAN+rVV10": 3.1, "HSE06-D3(BJ)": 4.25}, "dipole_e_Å": 1.18}, {"state": "the saddle", "is": "a saddle", "energy_eV": -0.53, "lengths_Å": {"H125–N141": 1.02, "Si127–O119": 1.95, "O118–H125": 2.74, "H122–O118": 1.32, "Si127–N141": 2.1, "O119–H122": 1.1}, "angles_deg": {"O118–H125–N141": 109, "Si127–N141–H125": 107, "N141–Si127–O119": 78, "H122–O119–Si127": 116}, "imaginary_wavenumber_per_cm": 84, "stiff_vibrations_per_cm": [1328, 1452, 1500, 3446], "bonded_neighbours_Å": {"O118": "Ti104 1.72", "O119": "H122 1.10, Ti108 1.87, Si127 1.95", "H122": "O119 1.10", "H125": "N141 1.02", "Si127": "C136 1.87, C132 1.90, C128 1.91, O119 1.95, N141 2.10", "N141": "H125 1.02, C142 1.48, C140 1.48, Si127 2.10"}, "bader_charges_e": {"O118": -1.11, "O119": -1.33, "H122": 0.65, "H125": 0.41, "Si127": 2.98, "N141": -1.18}, "gap_eV": {"r²SCAN+rVV10": 1.9, "HSE06-D3(BJ)": 2.85}, "dipole_e_Å": 0.45}, {"state": "the path's end", "is": "a minimum", "energy_eV": -1.47, "lengths_Å": {"H125–N141": 1.01, "Si127–O119": 1.7, "O118–H125": 2.55, "H122–O118": 0.99, "Si127–N141": 4.28, "O119–H122": 1.61}, "stiff_vibrations_per_cm": [1466, 3107, 3506], "bonded_neighbours_Å": {"O118": "H122 0.99, Ti104 1.77", "O119": "Si127 1.70, Ti108 1.82", "H122": "O118 0.99", "H125": "N141 1.01", "Si127": "O119 1.70, C136 1.86, C128 1.86, C132 1.86", "N141": "H125 1.01, C140 1.45, C142 1.45"}, "bader_charges_e": {"O118": -1.18, "O119": -1.39, "H122": 0.65, "H125": 0.36, "Si127": 3.03, "N141": -1.04}, "gap_eV": {"r²SCAN+rVV10": 0.32, "HSE06-D3(BJ)": 1.39}, "dipole_e_Å": 0.07}, {"state": "the surface after the step", "is": "a minimum", "lengths_Å": {"Si127–O119": 1.69, "H122–O118": 0.99, "O119–H122": 1.62}, "stiff_vibrations_per_cm": [3149], "bonded_neighbours_Å": {"O118": "H122 0.99, Ti104 1.77", "O119": "Si127 1.69, Ti108 1.82", "H122": "O118 0.99", "Si127": "O119 1.69, C136 1.86, C132 1.86, C128 1.86"}, "bader_charges_e": {"O118": -1.18, "O119": -1.39, "H122": 0.65, "Si127": 3.04}, "gap_eV": {"r²SCAN+rVV10": 2.73, "HSE06-D3(BJ)": 3.73}, "band_edges_from_the_vacuum_eV": {"r²SCAN+rVV10": {"highest_filled": -7.38, "lowest_empty": -4.65}, "HSE06-D3(BJ)": {"highest_filled": -8.03, "lowest_empty": -4.3}}, "dipole_e_Å": 0.18}, {"state": "the leaving gas", "is": "a molecule of C₂H₇N", "lengths_Å": {"H125–N141": 1.01}, "stiff_vibrations_per_cm": [1477, 3515], "bonded_neighbours_Å": {"H125": "N141 1.01", "N141": "H125 1.01, C140 1.45, C142 1.45"}, "bader_charges_e": {"H125": 0.34, "N141": -1.03}, "homo_lumo_gap_eV": {"r²SCAN+rVV10": 5.15, "HSE06-D3(BJ)": 5.61}}]}, "structures": {"about": "Positions in Å of the reacting groups and the atoms that hold them, with the vacuum along +z. The slab is periodic in its plane, so two bonded atoms may be printed a cell apart. The minima and saddles are r²SCAN+rVV10's.", "the path's start": "Ti104 7.57 1.33 15.48; Ti108 7.55 6.04 15.56; O118 7.82 2.44 16.79; O119 7.55 4.96 16.96; H122 7.63 3.96 16.89; H125 7.39 1.83 18.14; Si127 7.11 2.92 20.20; C128 6.90 2.28 21.94; H129 7.75 1.68 22.26; H130 6.83 3.13 22.62; H131 5.99 1.70 22.06; C132 8.73 3.80 19.96; H133 8.72 4.71 20.57; H134 8.85 4.12 18.93; H135 9.59 3.21 20.26; C136 5.66 3.91 19.61; H137 4.71 3.42 19.80; H138 5.74 4.12 18.54; H139 5.65 4.87 20.12; C140 8.32 0.51 19.39; N141 7.19 1.43 19.11; C142 5.90 0.68 19.01; H143 9.26 1.07 19.35; H144 8.34 -0.26 18.62; H145 8.20 0.05 20.37; H146 5.12 1.35 18.64; H147 5.64 0.27 19.98; H148 6.03 -0.13 18.29", "the saddle": "Ti104 7.58 1.39 15.47; Ti108 7.54 6.00 15.56; O118 7.86 2.64 16.62; O119 7.46 4.97 17.13; H122 7.65 3.91 16.91; H125 5.74 3.81 17.90; Si127 7.37 5.47 19.01; C128 7.64 4.98 20.84; H129 8.45 4.25 20.94; H130 7.98 5.89 21.34; H131 6.78 4.61 21.40; C132 9.15 6.09 18.77; H133 9.26 6.74 17.91; H134 9.85 5.26 18.63; H135 9.48 6.63 19.66; C136 6.17 6.90 18.92; H137 5.56 6.97 19.83; H138 5.50 6.86 18.07; H139 6.74 7.83 18.84; C140 6.49 2.59 19.34; N141 5.97 3.91 18.89; C142 4.70 4.20 19.59; H143 7.47 2.40 18.90; H144 5.80 1.81 19.02; H145 6.56 2.59 20.42; H146 4.23 5.07 19.15; H147 4.91 4.38 20.64; H148 4.03 3.34 19.49", "the path's end": "Ti104 7.55 1.39 15.47; Ti108 7.55 6.04 15.56; O118 7.71 2.53 16.82; O119 7.60 5.11 17.12; H122 7.62 3.51 16.94; H125 5.76 1.88 18.32; Si127 7.75 5.44 18.78; C128 8.76 4.06 19.50; H129 9.76 4.02 19.06; H130 8.88 4.22 20.58; H131 8.26 3.09 19.37; C132 8.63 7.06 18.99; H133 8.01 7.91 18.68; H134 9.56 7.09 18.41; H135 8.89 7.20 20.04; C136 6.02 5.46 19.46; H137 6.03 5.73 20.52; H138 5.58 4.46 19.37; H139 5.39 6.17 18.93; C140 6.76 0.46 19.37; N141 5.89 1.62 19.29; C142 4.58 1.36 19.88; H143 7.69 0.66 18.85; H144 6.31 -0.46 18.93; H145 6.98 0.25 20.42; H146 3.94 2.23 19.76; H147 4.70 1.17 20.95; H148 4.07 0.49 19.44"}, "notes_on_the_results": {"doubts": ["At the path's start O118–H125 parted already. No saddle was located for that, and one may lie higher.", "Another proposed path, which might be lower, came to nothing in DFT. The path has a hump, at which no saddle was found.", "One of the potential's lowest adsorbed complexes reacted as DFT relaxed it, by this step or another, so there may be a way with no barrier, or a deeper well before the saddle."]}, "run_times": ["search for the step's paths with the learned potential PET-MAD and D3(BJ) (148 atoms): 5,613 s on 16 vCPUs (AMD EPYC).", "first guesses at the step's saddles with the learned potential PET-MAD and D3(BJ) (148 atoms): 428 s on 16 vCPUs (Intel Xeon).", "searches for saddles and their ends with a learned potential, and not DFT, 2 runs (148 atoms): 54 to 313 s each on one shared H100.", "relaxations with a learned potential, and not DFT, 2 runs (138 to 148 atoms): 42 to 64 s each on one shared H100.", "r²SCAN+rVV10 relaxation in our DFT code, with the learned potential PET-MAD choosing the steps, 10 runs (126 to 148 atoms): 84 to 357 s each on 16 vCPUs (AMD EPYC, Intel Xeon).", "r²SCAN+rVV10 single point in our DFT code, with a search for lower electronic states, 14 runs (126 to 148 atoms): 220 to 970 s each on 16 vCPUs (AMD EPYC, Intel Xeon).", "r²SCAN+rVV10 relaxation of a molecule in our DFT code, with the learned potential PET-MAD choosing the steps, 3 runs (10 to 22 atoms): 25 to 37 s each on 8 vCPUs (AMD EPYC).", "r²SCAN+rVV10 single point of a molecule in our DFT code, with a search for lower electronic states, 3 runs (10 to 22 atoms): 27 to 52 s each on 8 vCPUs (AMD EPYC, Intel Xeon).", "r²SCAN+rVV10 search for saddles and their ends in our DFT code, with the learned potential PET-MAD choosing the steps (148 atoms): 17,692 s on 16 vCPUs (AMD EPYC).", "search for the lowest product with the learned potential PET-MAD and D3(BJ) (148 atoms): 626 s on 16 vCPUs (Intel Xeon).", "checks of the proposed structures with the learned potential PET-MAD and D3(BJ) (148 atoms): 63 s on 8 vCPUs (Intel Xeon).", "rev-vdW-DF2 single point of a molecule in our DFT code, with a search for lower electronic states, 2 runs (10 to 22 atoms): 22 to 30 s each on 8 vCPUs (AMD EPYC, Intel Xeon).", "RPBE single point of a molecule in our DFT code, with a search for lower electronic states, 2 runs (10 to 22 atoms): 13 to 18 s each on 8 vCPUs (AMD EPYC, Intel Xeon).", "HSE06-D3(BJ) single point of a molecule in our DFT code, with a search for lower electronic states (22 atoms): 15 s on one H200.", "HSE06-D3(BJ) single point of a molecule in our DFT code, with a search for lower electronic states (10 atoms): 25 s on 8 vCPUs (Intel Xeon).", "rev-vdW-DF2 single point in our DFT code, with a search for lower electronic states (126 atoms): 188 s on 16 vCPUs (AMD EPYC).", "RPBE single point in our DFT code, with a search for lower electronic states (126 atoms): 149 s on 16 vCPUs (AMD EPYC).", "HSE06-D3(BJ) single point in our DFT code, with a search for lower electronic states (126 atoms): 33 s on one H200.", "rev-vdW-DF2 single points on 4 structures in our DFT code, with a search for lower electronic states (148 atoms): 713 s on 16 vCPUs (AMD EPYC).", "RPBE single points on 4 structures in our DFT code, with a search for lower electronic states (148 atoms): 582 s on 16 vCPUs (AMD EPYC).", "HSE06-D3(BJ) single points on 4 structures in our DFT code, with a search for lower electronic states (148 atoms): 135 s on one H200.", "r²SCAN+rVV10 force constants by finite differences in our DFT code, 5 runs (126 to 148 atoms): 1,055 to 3,456 s each on 16 vCPUs (AMD EPYC, Intel Xeon).", "r²SCAN+rVV10 force constants by finite differences in our DFT code, 2 runs (10 to 22 atoms): 120 to 278 s each on 8 vCPUs (AMD EPYC, Intel Xeon)."]}